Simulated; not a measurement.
{"formula": "BiGaTe", "space_group": "Cm", "property": "point defect", "of": {"defect": "interstitial H"}, "method": {"name": "HSE06 supercell at one k-point, with the atoms held where r²SCAN+rVV10 left them after a search in PBEsol, and corrected for its size", "program": "VASP 6.6.1, with our DFT code for the band gap and the permittivities, and pydefect 0.10.1 for the correction", "known_error": "Hydrogen's levels were 0.09 eV from measured ones on average in eight semiconductors."}, "notes": ["Charges from +1 to −1 were calculated, in a supercell of 48 atoms whose images lie 10.8 Å apart. There, at one mean-value k-point, away from Γ, VASP relaxed 16 defect structures with PBEsol, and then, with r²SCAN+rVV10, the best at each charge that the defect held. A relaxation stops, often at its first step in the second functional, once it is predicted to gain under 4 meV more in the first or 8 meV in the second, and that gain is counted. One that runs out of steps may have up to 50 meV left. The size correction (after Kumagai and Oba) uses a static permittivity of 9.5 to 13.8 by axis.", "Only its likeliest places were calculated, so a lower one may have been missed. Only the nearest neighbours are listed, so longer bonds may be left out.", "The remaining notes are on the crystal's structure and ground state.", "The ground state's two gaps alone don't show whether spin–orbit coupling has inverted the bands.", "Without spin–orbit coupling, the gap in r²SCAN+rVV10 of a compound of Pb, Bi or Po can be far wider than the real one, as it is in PbTe and Bi₂Te₃.", "With spin–orbit coupling a gap in r²SCAN+rVV10 is usually too narrow, unless the bands are inverted, so it needn't be nearer the real one than the gap without."], "values": {"host_band_gap_eV": 1.5, "stable_charges": [1, -1], "transition_levels": [{"charges": "+1/-1", "above_valence_band_eV": 0.88, "below_conduction_band_eV": 0.61}]}, "structure": {"cell": {"a": 16.307, "b": 4.151, "c": 6.856, "beta": 115.49}, "sites": [["Bi", "2a", 0, 0, 0], ["Bi", "2a", 0.4931, 0, 0.678], ["Ga", "2a", 0.1836, 0, 0.2512], ["Ga", "2a", 0.674, 0, 0.7872], ["Te", "2a", 0.2502, 0, 0.6809], ["Te", "2a", 0.7798, 0, 0.2101]], "relaxed_in": "r²SCAN+rVV10", "starting_structure": "a calculated one from the Alexandria database"}, "ground_state": {"method": "r²SCAN+rVV10", "program": "our DFT code", "energy_above_hull_meV_per_atom": 52, "magnetic_order": "none"}, "notes_on_the_results": {"notes": ["VASP then ran HSE06 on three of the defect's structures and on the perfect cell, with the atoms held. Those are the states that were stable in r²SCAN or might become so, and the hybrid hasn't tested any other charge. The valence-band top is the perfect cell's highest level, moved by r²SCAN's step from its k-point to the true top, and the gap of 1.5 eV is HSE06's by our DFT code. These values leave out spin–orbit coupling, which narrows the ground state's gap by 0.59 eV.", "As the Fermi level rises through the gap, the defect's charge goes from +1 to −1. (+1/−1) lies 0.88 eV above the valence-band top and 0.61 eV below the conduction-band bottom. It takes more than one electron at once (negative U), and there the charge 0 lies 0.46 eV higher.", "Counting from the valence-band top, the study from r²SCAN+rVV10's energies, in the same gap, has (+1/−1) at 0.79 eV.", "At a charge of +1, it has 1 Ga at 1.57 Å, and one Bi atom has moved 1.0 Å away from it. At a charge of −1, it has 1 Ga at 1.58 Å, and one Ga atom has moved 1.1 Å towards it."]}, "run_times": {"this_property": ["Our DFT code, r²SCAN single point, 2 runs (6 atoms): 8 s (48 k-points) and 18 s (200 k-points) on 4 vCPUs (AMD EPYC).", "Our DFT code, r²SCAN single point with band energies, 5 runs (6 atoms): from 10 s (48 k-points, bands at 11 k-points) to 24 s (135 k-points, bands at 4 k-points) on 4 vCPUs, summing to 90 s.", "Our DFT code, HSE06 single point with band energies (6 atoms, 80 k-points, bands at 5 k-points): 3.4 min on 16 vCPUs (Intel Xeon).", "Our DFT code, r²SCAN DFPT Γ-point phonons, permittivity and Born charges with their ground state (6 atoms, 135 k-points, 525-point k-mesh for the density and further k-points of its own for the field's response): 2.6 min on 16 vCPUs (Intel Xeon).", "pydefect, finite-size charge corrections, 18 runs: 2 to 4 s each on 4 vCPUs, summing to 48 s.", "Its runs, timed or not, include those on the perfect crystal, and the semilocal search for the defect's structures."]}}